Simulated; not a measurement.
{"formula": "ZnGaF6", "space_group": "R-3", "property": "electric field gradients and quadrupole couplings", "method": {"name": "r²SCAN", "program": "dft", "known_error": "In our tests on 74 crystals, none a known magnet or with a U, 83 quadrupole couplings lay typically 10% from the measured ones, but small ones can be far off, and in four salts with nearly degenerate d orbitals Fe's Mössbauer splittings were mostly 1.6 to 3 times too large."}, "notes": ["The gradients are for atoms at rest. Vzz is the tensor's principal value of largest size. A coupling is the size of eQVzz/h, for the isotope's tabulated quadrupole moment Q (Stone, IAEA, INDC(NDS)-0833, 2021).", "The remaining notes are on the crystal's structure and ground state.", "By the formula's charges, its anions' p bands have holes, which r²SCAN tends to spread too far. A real crystal would probably trap those, on single anions or between two, and so have a wider gap.", "r²SCAN can choose the wrong magnetic order, or give one to a crystal that really has none."], "caution": "The crystal's structure or ground state is in some doubt; see the notes after the results.", "values": {"sites": {"Zn": {"Vzz_1e21_V_per_m2": -9.59, "asymmetry": 0.05, "isotope": "67Zn", "quadrupole_coupling_size_MHz": 28.3, "highest_NQR_line_MHz": 8.49}, "Ga": {"Vzz_1e21_V_per_m2": -6.12, "asymmetry": 0.08, "Vzz_axis": "towards a neighbouring F", "isotope": "69Ga", "quadrupole_coupling_size_MHz": 25.3, "highest_NQR_line_MHz": 12.7}, "F": {"Vzz_1e21_V_per_m2": 17.9, "asymmetry": 0.35}}}, "structure": {"cell": {"a": 4.935, "c": 13.279}, "sites": [["Zn", "3a", 0, 0, 0], ["Ga", "3b", 0, 0, 0.5], ["F", "18f", 0.0046, 0.3711, 0.2486]], "relaxed_in": "r²SCAN", "starting_structure": "a calculated one from the Alexandria database"}, "ground_state": {"method": "r²SCAN", "program": "dft", "energy_above_hull_meV_per_atom": 82, "magnetic_order": "ferromagnetic", "kind_of_order_is_decided_in_this_method": false}, "notes_on_the_results": {"notes": ["By Löwdin's projections, Ga's p orbital along the axis of Vzz holds 0.36 electrons, and the two across it 0.36 each on average. These counts move charge from anions to cations, so they compare only between sites with like neighbours, and to about 0.03 electron. In our tests an imbalance of under 0.2 electron followed the gradient poorly.", "The gradients are those of the magnetic state, whose order, uneven filling of the orbitals or slight distortion can give a site a gradient or an asymmetry that the structure's symmetry forbids. Where it makes a site's atoms differ, the largest is given. Vzz runs from +12.8 to +17.9 at F. An NQR line leaves out the hyperfine field of that order, which would split it.", "The remaining notes are on the crystal's structure and ground state.", "The magnetic order is undecided, since the lowest states are too close to rank with confidence.", "A distortion to a lower symmetry strains the crystal by up to 2.9% and shifts atoms by up to 0.05 Å, which is averaged out in the structure that is given."]}, "run_times": {"this_property": ["r²SCAN single point with electric field gradients, 2 runs (32 atoms, spin-polarised): 2.9 min (160 k-points) and 4.7 min (330 k-points) on 16 vCPUs (Intel Xeon).", "r²SCAN single point (32 atoms, 280 k-points, spin-polarised): 3.0 min on 16 vCPUs (AMD EPYC).", "Together these used 2.8 vCPU-hours."]}}